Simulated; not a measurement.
{"formula": "La2MoMnSi2C", "space_group": "Cm", "property": "electric field gradients and quadrupole couplings", "method": {"name": "r²SCAN", "program": "dft", "known_error": "In our tests on 74 crystals, none a known magnet or with a U, 83 quadrupole couplings lay typically 10% from the measured ones, but small ones can be far off, and in four salts with nearly degenerate d orbitals Fe's Mössbauer splittings were mostly 1.6 to 3 times too large."}, "notes": ["The gradients are for atoms at rest. Vzz is the tensor's principal value of largest size. A coupling is the size of eQVzz/h, for the isotope's tabulated quadrupole moment Q (Stone, IAEA, INDC(NDS)-0833, 2021). A site's number counts its element's sites in the structure's order.", "The gradients are those of the magnetic state, whose order, uneven filling of the orbitals or slight distortion can give a site a gradient or an asymmetry that the structure's symmetry forbids. Where it makes a site's atoms differ, the largest is given. An NQR line leaves out the hyperfine field of that order, which would split it.", "The remaining notes are on the crystal's structure and ground state.", "r²SCAN can give a metal moments that are too large, or that the real one lacks, and can choose the wrong order."], "caution": "Some of these results are doubtful; see the notes after them.", "values": {"sites": {"La1": {"Vzz_1e21_V_per_m2": 3.67, "asymmetry": 0.71, "isotope": "139La", "quadrupole_coupling_size_MHz": 18.3, "highest_NQR_line_MHz": 3.7}, "La2": {"Vzz_1e21_V_per_m2": 4.09, "asymmetry": 0.57, "isotope": "139La", "quadrupole_coupling_size_MHz": 20.4, "highest_NQR_line_MHz": 4.21}, "Mo": {"Vzz_1e21_V_per_m2": -4.12, "asymmetry": 0.84, "isotope": "95Mo", "quadrupole_coupling_size_MHz": 2.19, "highest_NQR_line_MHz": 0.594}, "Mn": {"Vzz_1e21_V_per_m2": 2.57, "asymmetry": 0.92, "Vzz_axis": "at 76° to its shortest bond (to C)", "isotope": "55Mn", "quadrupole_coupling_size_MHz": 20.5, "highest_NQR_line_MHz": 5.5}, "Si1": {"Vzz_1e21_V_per_m2": 4.65, "asymmetry": 0.35}, "Si2": {"Vzz_1e21_V_per_m2": -3.27, "asymmetry": 0.99}, "C": {"Vzz_1e21_V_per_m2": -2.6, "asymmetry": 0.4}}}, "structure": {"cell": {"a": 11.331, "b": 4.108, "c": 7.349, "beta": 126.13}, "sites": [["La", "2a", 0, 0, 0], ["La", "2a", 0.1262, 0, 0.5998], ["Mo", "2a", 0.3639, 0, 0.222], ["Mn", "2a", 0.7618, 0, 0.3799], ["Si", "2a", 0.3974, 0, 0.5888], ["Si", "2a", 0.7233, 0, 0.0081], ["C", "2a", 0.5568, 0, 0.2931]], "relaxed_in": "r²SCAN", "starting_structure": "a calculated one from the Open Quantum Materials Database"}, "ground_state": {"method": "r²SCAN", "program": "dft", "energy_above_hull_meV_per_atom": 27, "magnetic_order": "antiferromagnetic"}, "notes_on_the_results": {"notes": ["By Löwdin's projections, Mn's d orbitals hold 5.61 electrons, and dxy + dx²−y² − (dxz + dyz)/2 − dz² is −0.02, with z along the axis of Vzz. These counts move charge from anions to cations, so they compare only between sites with like neighbours, and to about 0.03 electron. A positive imbalance makes Vzz more positive, but uneven p orbitals, which aren't counted, often outweigh it.", "At La1, La2, Mo, Si1, Si2 and C, a coarser mesh of k-points may change the gradient by up to a quarter, or by 0.04 × 10²¹ V/m² where it is small.", "Where the asymmetry is near 1, Vzz's sign and axis say little."]}, "run_times": {"this_property": ["r²SCAN single point with electric field gradients, 2 runs (14 atoms, spin-polarised): 60 s (384 k-points) and 95 s (768 k-points) on 16 vCPUs (AMD EPYC).", "r²SCAN single point (14 atoms, 384 k-points, spin-polarised): 80 s on 16 vCPUs (AMD EPYC).", "Together these used 63 vCPU-minutes."]}}